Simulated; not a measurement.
{"series": "Ions by the loss of OMe from BClₙ(OMe), in the gas", "what_changes": "the number of Cl ligands, n", "about": "These values are gathered from the members' own records, and the series may have further members that aren't given here. A pair of members is compared in the methods that have both. The methods disagree on it if two put it in opposite orders, each by more than any stated margin, and it's otherwise too close to tell if one is within that margin. Signs are counted likewise. A percentage is null where the mean size is within the margin. Agreement between methods doesn't show that they're right.", "quantities": [{"quantity": "the threshold at 0 K of dissociative attachment, with the electron on what is lost, in eV", "methods_and_checks": ["A threshold is the least energy that an electron has to bring for the parts at rest, with no barrier or resonance calculated, and a negative one means that the step gives out energy. Single points in PySCF, in a triple-zeta basis with diffuse functions (quadruple zeta for CCSD(T)), on ωB97X-D3(BJ) structures, with a shared spin–orbit shift and, unless the value is vertical, zero-point energy. A member may never have been made. Each ion has the lowest form that any start reached. Other isomers weren't searched for, and may lie lower. Thresholds of attachment aren't checked against measurements."], "members": [{"member": "e⁻ + B(OMe) → B + OCH3⁻", "ωB97M-V": 4.85, "PBE0-D3(BJ)": 4.73, "r²SCAN-D4": 4.66, "B2GP-PLYP-D3(BJ)": 4.72, "CCSD(T)": 4.67}, {"member": "e⁻ + BCl(OMe) → BCl + OCH3⁻", "ωB97M-V": 2.53, "PBE0-D3(BJ)": 2.89, "r²SCAN-D4": 2.93, "B2GP-PLYP-D3(BJ)": 2.75, "CCSD(T)": 2.48}, {"member": "e⁻ + BCl2(OMe) → BCl2 + OCH3⁻", "ωB97M-V": 4.39, "PBE0-D3(BJ)": 4.2, "r²SCAN-D4": 4.05, "B2GP-PLYP-D3(BJ)": 4.3, "CCSD(T)": 4.32}], "agreement": {"margin": 0.05, "all methods": {"on_each_member's_sign": {"agree": 3, "disagree": 0}, "on_each_pair's_order": {"agree": 3, "disagree": 0}}, "PBE0-D3(BJ) against ωB97M-V": {"on_each_member's_sign": {"agree": 3, "disagree": 0}, "on_each_pair's_order": {"agree": 3, "disagree": 0}, "mean_difference": 0.0167, "mean_absolute_difference_as_percent_of_the_mean_size": 5.7, "mean_absolute_difference_in_changes_between_members_as_percent_of_their_mean_size": 23.7}, "r²SCAN-D4 against ωB97M-V": {"on_each_member's_sign": {"agree": 3, "disagree": 0}, "on_each_pair's_order": {"agree": 3, "disagree": 0}, "mean_difference": -0.0433, "mean_absolute_difference_as_percent_of_the_mean_size": 7.9, "mean_absolute_difference_in_changes_between_members_as_percent_of_their_mean_size": 31.9}, "B2GP-PLYP-D3(BJ) against ωB97M-V": {"on_each_member's_sign": {"agree": 3, "disagree": 0}, "on_each_pair's_order": {"agree": 3, "disagree": 0}, "mean_difference": 0.0, "mean_absolute_difference_as_percent_of_the_mean_size": 3.7, "mean_absolute_difference_in_changes_between_members_as_percent_of_their_mean_size": 15.1}, "CCSD(T) against ωB97M-V": {"on_each_member's_sign": {"agree": 3, "disagree": 0}, "on_each_pair's_order": {"agree": 3, "disagree": 0}, "mean_difference": -0.1, "mean_absolute_difference_as_percent_of_the_mean_size": 2.5, "mean_absolute_difference_in_changes_between_members_as_percent_of_their_mean_size": 5.6}}}, {"quantity": "the threshold at 0 K of dissociative ionisation, in eV", "methods_and_checks": ["A threshold is the least energy that an electron has to bring for the parts at rest, with no barrier or resonance calculated, and a negative one means that the step gives out energy. Single points in PySCF, in a triple-zeta basis with diffuse functions (quadruple zeta for CCSD(T)), on ωB97X-D3(BJ) structures, with a shared spin–orbit shift and, unless the value is vertical, zero-point energy. A member may never have been made. Each ion has the lowest form that any start reached. Other isomers weren't searched for, and may lie lower. The check that follows covers only the members that are marked as within it. On 16 measured thresholds of dissociative ionisation (of halomethanes, three hydrides and three carbonyls), ωB97M-V is off by a mean of 0.25 eV (2.1%), which passes the limit of 3% that was set beforehand, as do its trends."], "members": [{"member": "e⁻ + B(OMe) → B⁺ + OCH3 + 2 e⁻", "ωB97M-V": 14.56, "PBE0-D3(BJ)": 14.75, "r²SCAN-D4": 14.81, "B2GP-PLYP-D3(BJ)": 14.68, "CCSD(T)": 14.44}, {"member": "e⁻ + BCl(OMe) → BCl⁺ + OCH3 + 2 e⁻", "ωB97M-V": 13.93, "PBE0-D3(BJ)": 13.97, "r²SCAN-D4": 13.87, "B2GP-PLYP-D3(BJ)": 13.99, "CCSD(T)": 14.02}, {"member": "e⁻ + BCl2(OMe) → BCl2⁺ + OCH3 + 2 e⁻", "ωB97M-V": 13.06, "PBE0-D3(BJ)": 13.01, "r²SCAN-D4": 12.92, "B2GP-PLYP-D3(BJ)": 13.1, "CCSD(T)": 13.21}], "agreement": {"margin": 0.05, "all methods": {"on_each_member's_sign": {"agree": 3, "disagree": 0}, "on_each_pair's_order": {"agree": 3, "disagree": 0}}, "PBE0-D3(BJ) against ωB97M-V": {"on_each_member's_sign": {"agree": 3, "disagree": 0}, "on_each_pair's_order": {"agree": 3, "disagree": 0}, "mean_difference": 0.06, "mean_absolute_difference_as_percent_of_the_mean_size": 0.7, "mean_absolute_difference_in_changes_between_members_as_percent_of_their_mean_size": 16.0}, "r²SCAN-D4 against ωB97M-V": {"on_each_member's_sign": {"agree": 3, "disagree": 0}, "on_each_pair's_order": {"agree": 3, "disagree": 0}, "mean_difference": 0.0167, "mean_absolute_difference_as_percent_of_the_mean_size": 1.1, "mean_absolute_difference_in_changes_between_members_as_percent_of_their_mean_size": 26.0}, "B2GP-PLYP-D3(BJ) against ωB97M-V": {"on_each_member's_sign": {"agree": 3, "disagree": 0}, "on_each_pair's_order": {"agree": 3, "disagree": 0}, "mean_difference": 0.0733, "mean_absolute_difference_as_percent_of_the_mean_size": 0.5, "mean_absolute_difference_in_changes_between_members_as_percent_of_their_mean_size": 5.3}, "CCSD(T) against ωB97M-V": {"on_each_member's_sign": {"agree": 3, "disagree": 0}, "on_each_pair's_order": {"agree": 3, "disagree": 0}, "mean_difference": 0.04, "mean_absolute_difference_as_percent_of_the_mean_size": 0.9, "mean_absolute_difference_in_changes_between_members_as_percent_of_their_mean_size": 18.0}}}, {"quantity": "the threshold at 0 K of dissociative attachment, with the electron on what remains, in eV", "methods_and_checks": ["A threshold is the least energy that an electron has to bring for the parts at rest, with no barrier or resonance calculated, and a negative one means that the step gives out energy. Single points in PySCF, in a triple-zeta basis with diffuse functions (quadruple zeta for CCSD(T)), on ωB97X-D3(BJ) structures, with a shared spin–orbit shift and, unless the value is vertical, zero-point energy. A member may never have been made. Each ion has the lowest form that any start reached. Other isomers weren't searched for, and may lie lower. Thresholds of attachment aren't checked against measurements."], "members": [{"member": "e⁻ + B(OMe) → B⁻ + OCH3", "ωB97M-V": 5.99, "PBE0-D3(BJ)": 5.64, "r²SCAN-D4": 5.47, "B2GP-PLYP-D3(BJ)": 6.0, "CCSD(T)": 5.95}, {"member": "e⁻ + BCl(OMe) → BCl⁻ + OCH3", "ωB97M-V": 4.12, "PBE0-D3(BJ)": 4.15, "r²SCAN-D4": 4.12, "B2GP-PLYP-D3(BJ)": 4.31, "CCSD(T)": 4.15}, {"member": "e⁻ + BCl2(OMe) → BCl2⁻ + OCH3", "ωB97M-V": 4.43, "PBE0-D3(BJ)": 4.41, "r²SCAN-D4": 4.35, "B2GP-PLYP-D3(BJ)": 4.57, "CCSD(T)": 4.43}], "agreement": {"margin": 0.05, "all methods": {"on_each_member's_sign": {"agree": 3, "disagree": 0}, "on_each_pair's_order": {"agree": 3, "disagree": 0}}, "PBE0-D3(BJ) against ωB97M-V": {"on_each_member's_sign": {"agree": 3, "disagree": 0}, "on_each_pair's_order": {"agree": 3, "disagree": 0}, "mean_difference": -0.113, "mean_absolute_difference_as_percent_of_the_mean_size": 2.8, "mean_absolute_difference_in_changes_between_members_as_percent_of_their_mean_size": 20.3}, "r²SCAN-D4 against ωB97M-V": {"on_each_member's_sign": {"agree": 3, "disagree": 0}, "on_each_pair's_order": {"agree": 3, "disagree": 0}, "mean_difference": -0.2, "mean_absolute_difference_as_percent_of_the_mean_size": 4.1, "mean_absolute_difference_in_changes_between_members_as_percent_of_their_mean_size": 27.8}, "B2GP-PLYP-D3(BJ) against ωB97M-V": {"on_each_member's_sign": {"agree": 3, "disagree": 0}, "on_each_pair's_order": {"agree": 3, "disagree": 0}, "mean_difference": 0.113, "mean_absolute_difference_as_percent_of_the_mean_size": 2.3, "mean_absolute_difference_in_changes_between_members_as_percent_of_their_mean_size": 9.6}, "CCSD(T) against ωB97M-V": {"on_each_member's_sign": {"agree": 3, "disagree": 0}, "on_each_pair's_order": {"agree": 3, "disagree": 0}, "mean_difference": -0.00333, "mean_absolute_difference_as_percent_of_the_mean_size": 0.5, "mean_absolute_difference_in_changes_between_members_as_percent_of_their_mean_size": 3.7}}}]}